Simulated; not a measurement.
{"formula": "ZnSnSbAs", "space_group": "R3m", "property": "lattice thermal conductivity", "of": {"temperature_K": 600}, "method": {"name": "the phonons' Boltzmann equation with three-phonon, four-phonon and isotope scattering but none by electrons, and wave-like tunnelling between branches, on forces from r²SCAN+rVV10", "program": "The DFT code, phono3py 4.13 and FourPhonon 1.3, with our own scripts for the force constants", "known_error": "In our test of r²SCAN near 300 K on 44 crystals that are bonded in three dimensions, it lay typically 13% above single crystals' measured values and 50% above polycrystals', and one in ten was off by a factor of 2. None of those was a metal or a magnet, or held hydrogen."}, "notes": ["Sb and As are ordered here on sites with like surroundings, over which a real sample may mix them at random. The conductivity is the ordered model's. Scattering by disorder is left out, so the disordered alloy's may be several times lower, above all where it mixes unlike masses.", "The conductivity is a mean over directions, for the perfect lattice as it is at 0 K, whether or not that survives to this temperature.", "The force constants were fitted to the forces in 150 randomly displaced supercells, without the long-range forces of Born charges, for which the crystal's gap in r²SCAN+rVV10 is too narrow.", "The strongest bonds set the cubic forces' share, which says little of a loosely held atom.", "The carriers' medians are weighted by the heat that each mode carries, and that of the free path needn't be the product of the other two. These medians follow whichever modes still carry the heat, so more scattering can raise them.", "The carriers' speed along a direction is only its part that way, and the figures that name no direction are of the mean.", "Branches are counted from the lowest at each wavevector.", "The phonons' mesh has 3,249 wavevectors, and a listed mode's share of the heat is that of all its equivalent wavevectors together. The modes nearest Γ also stand for the longer waves that the mesh misses, so their shares, and those of the lowest frequencies, depend on the mesh. The four-phonon rates are sampled at random, so the lifetime and share of a mode that is scattered mostly that way can be far off.", "Tunnelling between branches is in the conductivity, and is left out of the shares of the heat and of the medians.", "The grains' walls are taken to scatter every phonon. The values by axis within one grain have the bulk crystal's tunnelling.", "As calculated, the crystal has no gap, or one of under 0.1 eV. Heat that electrons carry, which is most of a good metal's, is left out, and so is their scattering of phonons.", "The heat capacity and the diffusivity too are the vibrations' alone.", "Wavevectors q are in the reciprocal axes of the conventional cell.", "The values leave out spin–orbit coupling."], "caution": "The crystal's structure or ground state is in some doubt; see the notes after the results.", "structure": {"cell": {"a": 4.262, "c": 21.247}, "sites": [["Zn", "3a", 0, 0, 0], ["Sn", "3a", 0, 0, 0.4716], ["Sb", "3a", 0, 0, 0.8686], ["As", "3a", 0, 0, 0.3502]], "relaxed_in": "r²SCAN+rVV10", "starting_structure": "a calculated one from the Alexandria database"}, "values": {"conductivity_W_per_m_K": 4.8, "conductivity_by_axis_W_per_m_K": {"a": 5.8, "b": 5.8, "c": 2.8}, "isotopically_pure_conductivity_W_per_m_K": 4.9, "conductivity_in_100_nm_grains_W_per_m_K": 2.9, "conductivity_by_axis_within_one_100_nm_grain_W_per_m_K": {"a": 3.5, "b": 3.5, "c": 1.7}, "frequency_below_which_heat_is_carried_in_100_nm_grains_cm-1": {"50%": 47, "90%": 89}, "percent_of_heat_by_the_lowest_three_branches_in_100_nm_grains": 70, "lattice_thermal_diffusivity_mm2_per_s": 3.3, "isochoric_heat_capacity_MJ_per_m3_K": 1.47, "heat_carriers": {"median_free_path_nm": 52, "median_speed_km_per_s": 1.9, "median_lifetime_ps": 32, "percent_of_heat_capacity_that_carries_half_the_heat": 1.4}, "heat_carriers_along_the_best_direction": {"median_speed_km_per_s": 1.5, "median_lifetime_ps": 30, "percent_of_heat_capacity_that_carries_half_the_heat": 0.98}, "heat_carriers_along_the_worst_direction": {"median_speed_km_per_s": 1.2, "median_lifetime_ps": 34, "percent_of_heat_capacity_that_carries_half_the_heat": 0.66}, "frequency_below_which_heat_is_carried_cm-1": {"50%": 37, "90%": 73}, "percent_of_heat_by_frequency_cm-1": {"0 to 10": 5, "10 to 20": 12, "20 to 30": 22, "30 to 40": 16, "40 to 50": 14, "50 to 60": 11, "60 to 70": 8, "70 to 80": 4, "80 to 90": 2, "90 to 100": 1, "over 100": 5}, "percent_of_heat_by_branch": {"1": 30, "2": 32, "3": 18, "4": 8, "5": 8, "6": 2, "7 to 12": 1}, "modes_that_carry_the_most_heat": [{"branch": 2, "at": "q = (1/19, 0, 0)", "equivalent_wavevectors": 6, "frequency_cm-1": 11, "speed_km_per_s": 2.3, "lifetime_ps": 360, "percent_of_heat": 4.7}, {"branch": 3, "at": "q = (1/19, 0, 0)", "equivalent_wavevectors": 6, "frequency_cm-1": 20, "speed_km_per_s": 4.2, "lifetime_ps": 110, "percent_of_heat": 4.6}, {"branch": 1, "at": "q = (1/19, 0, 0)", "equivalent_wavevectors": 6, "frequency_cm-1": 9, "speed_km_per_s": 1.9, "lifetime_ps": 370, "percent_of_heat": 3.4}, {"branch": 1, "at": "q = (0, 1/19, 1/3)", "equivalent_wavevectors": 6, "frequency_cm-1": 12, "speed_km_per_s": 1.8, "lifetime_ps": 250, "percent_of_heat": 1.8}, {"branch": 3, "at": "q = (1/19, 1/19, 1/3)", "equivalent_wavevectors": 12, "frequency_cm-1": 37, "speed_km_per_s": 3.6, "lifetime_ps": 32, "percent_of_heat": 1.6}, {"branch": 3, "at": "q = (1/19, 1/19, 0)", "equivalent_wavevectors": 6, "frequency_cm-1": 34, "speed_km_per_s": 3.7, "lifetime_ps": 54, "percent_of_heat": 1.4}, {"branch": 1, "at": "q = (1/19, 0, 1/3)", "equivalent_wavevectors": 6, "frequency_cm-1": 16, "speed_km_per_s": 2.2, "lifetime_ps": 120, "percent_of_heat": 1.4}, {"branch": 3, "at": "q = (1/19, 0, 1/3)", "equivalent_wavevectors": 6, "frequency_cm-1": 26, "speed_km_per_s": 3.6, "lifetime_ps": 45, "percent_of_heat": 1.4}], "heat_capacity_weighted_anharmonic_linewidth_percent_of_frequency": 2.9, "that_linewidth_without_four_phonon_scattering_percent": 1.9, "cubic_forces_at_classical_thermal_displacements_percent_of_harmonic": 26, "four_phonon_percent_of_heat_carrying_phonons_scattering": 25, "tunnelling_percent_of_conductivity": 2}, "ground_state": {"method": "r²SCAN+rVV10", "program": "dft", "energy_above_hull_meV_per_atom": 40, "magnetic_order": "none"}, "notes_on_the_results": {"notes": ["The conductivity would be 36% higher without four-phonon scattering, and 2% lower in the relaxation-time approximation.", "Our own correction for the longest sound waves, which phono3py's mesh samples poorly, gives 9% of the conductivity.", "By the fitted force constants, the lowest optical mode at Γ is 41 cm⁻¹, moving the atoms mostly perpendicular to c, with 32% of its kinetic energy on Zn, 31% on As, 19% on Sb and 18% on Sn; and the lowest mode of the waves that double the cell, at q = (0, 0, 3/2), is 28 cm⁻¹, moving the atoms mostly perpendicular to c, with 38% of its kinetic energy on Sn, 35% on Sb, 14% on As and 12% on Zn. Under 40 cm⁻¹ the fit can be off by tens of cm⁻¹, and can hide a weak instability.", "A separate calculation of its harmonic spectrum, by frozen waves, found no imaginary mode at its own wavevectors.", "The remaining notes are on the crystal's structure and ground state.", "In r²SCAN+rVV10, a gap as narrow as this crystal's is often half the real one, or less."]}, "run_times": {"this_property": ["Drawing of randomly displaced supercells: 1 s on 4 vCPUs (Intel Xeon).", "r²SCAN+rVV10 single point, 150 runs: from 10 s (16 atoms, 36 k-points) to 50 s (28 atoms, 3×3×3 k-mesh) on 16 vCPUs, summing to 49 min.", "r²SCAN+rVV10 single point, 4 runs (16 atoms, 3×3×3 k-mesh): 24 to 25 s each on 4 vCPUs (AMD EPYC), summing to 98 s.", "phono3py and FourPhonon, phonon Boltzmann transport with three-phonon scattering and randomly sampled four-phonon processes, after a fit of force constants to given forces (4 atoms, 3,249 three-phonon q-points): 1.8 min on 16 vCPUs (Intel Xeon).", "Together these used 14 vCPU-hours."]}}